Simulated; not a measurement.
{"formula": "GdCoSi", "space_group": "P4/nmm", "property": "Bader charges", "method": {"name": "r²SCAN, with Bader's analysis of the density", "program": "our DFT code", "known_error": "In our tests on over 100 crystals, our DFT code's and VASP's mean charges of an element differed by 0.01 e in the median, and by about 0.3 e at most, in perchlorates, where our DFT code's match a calculation with all the electrons."}, "notes": ["A Bader charge is not an oxidation state: in a salt it's usually smaller, and in an alloy it also counts how the atoms share the space.", "Our own script averages the atoms' charges, and gives any maximum of the density on a bond between two like atoms of a non-metal or metalloid to those atoms.", "Electrons between the atoms, as in an electride, count as an atom's unless the density has a maximum there.", "The remaining notes are on the crystal's structure and ground state.", "r²SCAN can choose the wrong magnetic order in a metal."], "values": {"mean_charges_e": {"Gd": 1.27, "Co": -0.59, "Si": -0.68}, "mean_basin_volumes_Å3": {"Gd": 19.8, "Co": 13.4, "Si": 19.4}}, "structure": {"origin_choice": 2, "cell": {"a": 3.897, "c": 6.926}, "sites": [["Gd", "2c", 0.25, 0.25, 0.3276], ["Co", "2a", 0.75, 0.25, 0], ["Si", "2c", 0.25, 0.25, 0.8231]], "relaxed_in": "r²SCAN", "starting_structure": "a calculated one from the Materials Project"}, "ground_state": {"method": "r²SCAN", "program": "our DFT code", "energy_above_hull_meV_per_atom": 0, "magnetic_order": "antiferromagnetic"}, "run_times": {"this_property": ["Our DFT code, r²SCAN single point with Bader charges (12 atoms, 484 k-points, spin-polarised): 28 s on 16 vCPUs (AMD EPYC)."]}}